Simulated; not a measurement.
{"formula": "Cu5Au", "space_group": "Cmmm", "property": "relaxed structure and formation energy", "method": {"name": "r²SCAN", "program": "dft", "known_error": "On alloys and other crystals with few anions or none in our tests, it missed measured formation enthalpies by 0.05 eV per atom and volumes by 1.5% on average. Its competing phases and elements may have used any of our builds. Put on one zero, their energies agreed within 0.13 meV per atom in nine of ten, but about one magnetic run in fifty ended in another state."}, "notes": ["A learned potential took the relaxation's first steps, and DFT finished it. No distortion of lower symmetry was looked for, except any that an order of spins or orbitals brings, so the crystal may be unstable against one.", "The values with spin–orbit coupling rest on a further run, with no atom moved. All the others leave it out.", "The hull is built from a list of measured and predicted phases of these elements, in the same method. Most of those were relaxed by a learned potential and then loosely by DFT, which in a few left the potential's cell as it was.", "In our tests the cohesive energies of 22 transition metals missed by 0.4 eV per atom on average, and a compound carries its elements' errors in proportion.", "The states at the Fermi level are averaged over about 0.1 eV.", "A label such as Cu1 counts that element's sites, in the structure's order.", "The formation energy is relative to fcc Cu and fcc Au.", "Our list of phases has no other structure of this formula, so none was compared."], "structure": {"cell": {"a": 3.688, "b": 11.039, "c": 3.689}, "sites": [["Cu", "2a", 0, 0, 0], ["Cu", "4i", 0, 0.3276, 0], ["Cu", "4j", 0, 0.1725, 0.5], ["Au", "2c", 0.5, 0, 0.5]], "relaxed_in": "r²SCAN", "before_relaxation": {"source": "a calculated one from the Alexandria database", "space_group": "Cmmm", "cell": {"a": 3.696, "b": 11.221, "c": 3.769}, "sites": [["Cu", "2a", 0, 0, 0], ["Cu", "4i", 0, 0.3283, 0], ["Cu", "4j", 0, 0.1728, 0.5], ["Au", "2c", 0.5, 0, 0.5]]}}, "values": {"formation_energy_eV_per_atom": -0.019, "energy_above_hull_meV_per_atom": 8, "cohesive_energy_eV_per_atom": 3.84, "band_gap_eV": 0.0, "states_at_fermi_level_per_eV_per_atom": 0.3, "unenhanced_sommerfeld_coefficient_mJ_per_K2_per_mol_of_atoms": 0.7, "density_g_per_cm3": 11.38, "volume_Å3_per_atom": 12.52, "magnetic_order": "none", "formation_energy_with_spin_orbit_eV_per_atom": -0.028, "band_gap_with_spin_orbit_eV": 0.0, "states_at_fermi_level_with_spin_orbit_per_eV_per_atom": 0.3, "dimensions_of_bonding": 3, "is_polar": false, "nearest_neighbours_Å": {"Cu–Cu": 2.51, "Cu–Au": 2.61}, "neighbours": {"Cu1": "4 Au at 2.61 Å and 8 Cu at 2.65 Å [cuboctahedron]", "Cu2": "10 Cu (4 at 2.52, 4 at 2.61 and 2 at 2.65 Å) and 2 Au at 2.65 Å [cuboctahedron]", "Cu3": "10 Cu at 2.51 to 2.65 Å and 2 Au at 2.65 Å [cuboctahedron]", "Au": "12 Cu (4 at 2.61 and 8 at 2.65 Å) [cuboctahedron]"}, "shortest_distances_of_other_pairs_Å": {"Au–Au": 3.69}, "lowest_mixture_of_other_formulas": [{"formula": "Cu3Au", "space_group": "Pm-3m", "share_of_atoms": 0.667, "formation_energy_eV_per_atom": -0.041, "structure_is_from": "the Materials Project"}, {"formula": "Cu", "share_of_atoms": 0.333}], "energy_above_that_mixture_meV_per_atom": 8}, "notes_on_the_results": {"notes": ["The relaxed crystal is itself among the listed phases, one from Alexandria.", "No lower state came from starting with parallel spins."]}, "run_times": {"relaxation_and_ground_state": ["The learned potential PET-MAD, first guess at the structure, which DFT may not use (6 atoms): 10 s on 4 vCPUs (AMD EPYC).", "r²SCAN single point, 5 runs (6 atoms): from 7 s (400 k-points, spin-polarised, light settings) to 10 s (400 k-points, light settings) on 4 vCPUs (Intel Xeon), summing to 43 s.", "r²SCAN relaxation, 2 runs (6 atoms, 5 steps): 12 s (480 k-points) and 19 s (1,200 k-points) on 4 vCPUs (Intel Xeon 6975P-C).", "r²SCAN single point with band energies (6 atoms, 576 k-points, bands at 447 k-points): 22 s on 4 vCPUs (Intel Xeon 6975P-C).", "r²SCAN single point with density of states (6 atoms, 288 k-points, 2,304-point k-mesh for the density of states): 7 s on 4 vCPUs (AMD EPYC 9R45).", "r²SCAN+SOC single point with density of states (6 atoms, 288 k-points, 2,304-point k-mesh for the density of states): 3 s on one H100 GPU.", "Together these used 7.5 vCPU-minutes and 3 s of an H100."]}}